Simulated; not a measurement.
{"formula": "TaCo2Ir", "space_group": "P4/mmm", "property": "magnetic moments under pressure", "method": {"name": "r²SCAN, from cells of slightly less and more volume with the shape and atoms relaxed, at 0 K", "program": "dft", "known_error": "In our tests of r²SCAN on three strongly magnetic metals, the net moment's fall with pressure was within 12% of the measured one in two of them, but three times too small in YFe₂, and in 29 crystals whose d ln m/d ln V was 1 or more, another meta-GGA found no magnetic order in half, and typically differed by a factor of two in the rest."}, "notes": ["The values leave out spin–orbit coupling.", "The remaining notes are on the crystal's structure and ground state.", "r²SCAN puts the magnetic metals Cr, Fe and Co too low in energy beside many of their compounds, so one that has been made can seem unstable, most of all where that element is among its competing phases.", "r²SCAN can give a metal moments that are too large, or that the real one lacks, and can choose the wrong order."], "structure": {"cell": {"a": 3.754, "c": 3.692}, "sites": [["Ta", "1a", 0, 0, 0], ["Co", "2e", 0, 0.5, 0.5], ["Ir", "1c", 0.5, 0.5, 0]], "relaxed_in": "r²SCAN", "starting_structure": "a calculated one from the Alexandria database"}, "values": {"log_moment_slope_with_log_volume": 2.63, "hydrostatic_bulk_modulus_GPa": 258}, "ground_state": {"method": "r²SCAN", "program": "dft", "energy_above_hull_meV_per_atom": 12, "magnetic_order": "ferromagnetic"}, "notes_on_the_results": {"notes": ["With 2% less and more volume (steps of 0.02 in ln V), and the shape and atoms relaxed, in the same magnetic order, the pressure changes by +5.42 and −4.91 GPa, which is a bulk modulus of 258 GPa. Each 1% of volume changes a by 0.26% and c by 0.48%.", "The integral of the spin density's size, which is 0.70 μB per atom, changes by −5.33% when squeezed and by +5.19% when stretched, so d ln m/d ln V is 2.63. The net moment changes by −0.057 and +0.050 μB per formula unit."]}, "run_times": {"this_property": ["r²SCAN relaxation in a fixed cell, 7 runs (4 atoms, 3,888 k-points, spin-polarised, 1 step): 10 to 14 s each on 16 vCPUs, summing to 79 s."]}}